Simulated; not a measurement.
{"formula": "NaGa2VO6", "space_group": "C2/c", "property": "band gap", "method": {"name": "HSE06, without phonons or spin–orbit coupling, but for the values that name the coupling", "program": "dft"}, "notes": ["HSE06's band edges were sought on its k-mesh, at points where the ground state's bands lie at or near their edges, and where its own levels pointed to a narrower gap. So a place that symmetry doesn't fix is usually taken from those bands, and is only rough.", "Coordinates of k are in the reciprocal axes of the conventional cell."], "values": {"band_gap_eV": 4.37, "gap_type": "indirect", "valence_top_at": "near k = (0.44, 0.08, −0.24)", "conduction_bottom_at": "zone-boundary point k = (0, 1, 0)", "least_direct_gap_eV": 4.4, "least_direct_gap_at": "zone-boundary point k = (0, 1, 0)", "band_gap_with_spin_orbit_eV": 4.37}, "structure": {"cell": {"a": 9.082, "b": 10.947, "c": 5.848, "beta": 114.77}, "sites": [["Na", "4e", 0, 0.104, 0.25], ["Ga", "8f", 0.1315, 0.4241, 0.1662], ["V", "4e", 0, 0.8143, 0.25], ["O", "8f", 0.096, 0.2653, 0.0231], ["O", "8f", 0.1186, 0.4394, 0.4729], ["O", "8f", 0.1326, 0.0898, 0.699]], "relaxed_in": "r²SCAN", "starting_structure": "a calculated one from the Alexandria database"}, "ground_state": {"method": "r²SCAN", "program": "dft", "energy_above_hull_meV_per_atom": 58, "band_gap_eV": 3.14, "magnetic_order": "none"}, "notes_on_the_results": {"notes": ["Spin–orbit coupling doesn't change the gap in r²SCAN on this structure, and so is taken not to change HSE06's."], "on_the_method": {"known_error": "In our tests on 35 oxides of early transition metals to which it gave over 4 eV, HSE06's gap was always wider than the measured one, mostly an edge of absorption, by 1.0 eV on average."}}, "run_times": {"this_property": ["HSE06 single point with band energies (20 atoms, 24 k-points, bands at 4 k-points): 31 s on 16 vCPUs (Intel Xeon).", "r²SCAN+SOC single point with band energies (20 atoms, 36 k-points, with a search for the band edges over many further k-points): 15 s on 16 vCPUs (Intel Xeon).", "Together these used 12 vCPU-minutes.", "Of these, the runs added for a study of the band edges with spin–orbit coupling (methods run: r²SCAN+SOC) used 4.0 vCPU-minutes.", "A calculation may also rest on runs that weren't added for it."]}}